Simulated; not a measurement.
{"formula": "Rb3CdBr5", "space_group": "I4/mcm", "property": "electric field gradients and quadrupole couplings", "method": {"name": "r²SCAN+rVV10", "program": "dft", "known_error": "In our tests on 74 crystals, 83 quadrupole couplings of various elements lay typically 10% from the measured ones, and within 25% four times in five, though small ones can be far off."}, "notes": ["The gradients are for atoms at rest. Vzz is the tensor's principal value of largest size. A coupling is the size of eQVzz/h, for the isotope's tabulated quadrupole moment Q (Stone, IAEA, INDC(NDS)-0833, 2021). A site's number counts its element's sites in the structure's order.", "The remaining notes are on the crystal's structure and ground state.", "The gap of a halide in r²SCAN+rVV10 is typically 25 to 35% too narrow, by our tests."], "values": {"sites": {"Rb1": {"Vzz_1e21_V_per_m2": -0.98, "asymmetry": 0.0, "isotope": "87Rb", "quadrupole_coupling_size_MHz": 3.17, "highest_NQR_line_MHz": 1.58}, "Rb2": {"Vzz_1e21_V_per_m2": -4.16, "asymmetry": 0.36, "isotope": "87Rb", "quadrupole_coupling_size_MHz": 13.4, "highest_NQR_line_MHz": 6.86}, "Cd": {"Vzz_1e21_V_per_m2": -2.76, "asymmetry": 0.0}, "Br1": {"Vzz_1e21_V_per_m2": 0.6, "asymmetry": 0.0, "Vzz_axis": "along c", "isotope": "79Br", "quadrupole_coupling_size_MHz": 4.49, "highest_NQR_line_MHz": 2.24}, "Br2": {"Vzz_1e21_V_per_m2": 20.9, "asymmetry": 0.04, "Vzz_axis": "towards a neighbouring Cd", "isotope": "79Br", "quadrupole_coupling_size_MHz": 156, "highest_NQR_line_MHz": 77.9}}}, "structure": {"cell": {"a": 8.978, "c": 15.648}, "sites": [["Rb", "4a", 0, 0, 0.25], ["Rb", "8h", 0.1513, 0.6513, 0], ["Cd", "4b", 0, 0.5, 0.25], ["Br", "4c", 0, 0, 0], ["Br", "16l", 0.1594, 0.6594, 0.3528]], "relaxed_in": "r²SCAN+rVV10", "starting_structure": "a calculated one from the Alexandria database"}, "ground_state": {"method": "r²SCAN+rVV10", "program": "dft", "energy_above_hull_meV_per_atom": 28, "magnetic_order": "none"}, "notes_on_the_results": {"notes": ["By Löwdin's projections, Br1's p orbital along the axis of Vzz holds 1.94 electrons, and the two across it 1.93 each on average; Br2's p orbital along the axis of Vzz holds 1.80 electrons, and the two across it 1.95 each on average. These counts move charge from anions to cations, so they compare only between sites with like neighbours, and to about 0.03 electron. In our tests an imbalance of under 0.2 electron followed the gradient poorly."]}, "run_times": {"this_property": ["r²SCAN+rVV10 single point with electric field gradients (18 atoms, 75 k-points): 41 s on 4 vCPUs (Intel Xeon).", "r²SCAN+rVV10 single point (18 atoms, 75 k-points): 86 s on 4 vCPUs (Intel Xeon).", "Together these used 8.5 vCPU-minutes."]}}